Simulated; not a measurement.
{"formula": "Ba4LuMn3O12", "space_group": "R-3m", "property": "Bader charges", "method": {"name": "r²SCAN+U (U = 1.7 eV on Mn), with Bader's analysis of the density", "program": "our DFT code", "known_error": "In our tests on over 100 crystals, our DFT code's and VASP's mean charges of an element differed by 0.01 e in the median, and by about 0.3 e at most, in perchlorates, where our DFT code's match a calculation with all the electrons."}, "notes": ["Sites are numbered by element in the order of the structure's list, and are given only where an element's atoms differ by 0.05 e or more.", "A Bader charge is not an oxidation state: in a salt it's usually smaller, and in an alloy it also counts how the atoms share the space.", "Our own script averages the atoms' charges, and gives any maximum of the density on a bond between two like atoms of a non-metal or metalloid to those atoms.", "Electrons between the atoms, as in an electride, count as an atom's unless the density has a maximum there.", "The remaining notes are on the crystal's structure and ground state.", "r²SCAN+U can choose the wrong magnetic order, or give one to a crystal that really has none."], "caution": "The crystal's structure or ground state is in some doubt; see the notes after the results.", "structure": {"cell": {"a": 5.785, "c": 28.282}, "sites": [["Ba", "6c", 0, 0, 0.1297], ["Ba", "6c", 0, 0, 0.2845], ["Lu", "3a", 0, 0, 0], ["Mn", "3b", 0, 0, 0.5], ["Mn", "6c", 0, 0, 0.4107], ["O", "18h", 0.1463, 0.8537, 0.4575], ["O", "18h", 0.157, 0.843, 0.6229]], "relaxed_in": "r²SCAN+U (U = 1.7 eV on Mn)", "starting_structure": "a guess, made by putting other elements into another crystal's structure, and relaxing or resizing it with learned potentials"}, "values": {"mean_charges_e": {"Ba": 1.61, "Lu": 2.2, "Mn": 1.97, "O": -1.21}, "charges_of_unlike_sites_e": {"Mn1": 1.93, "Mn2": 1.98, "O1": -1.19, "O2": -1.24}, "mean_basin_volumes_Å3": {"Ba": 22.3, "Lu": 11.0, "Mn": 6.5, "O": 12.8}}, "ground_state": {"method": "r²SCAN+U", "program": "our DFT code", "energy_above_hull_meV_per_atom": 1, "magnetic_order": "ferrimagnetic", "kind_of_order_is_decided_in_this_method": false}, "notes_on_the_results": {"notes": ["The remaining notes are on the crystal's structure and ground state.", "The magnetic order is undecided, since the lowest states are too close to rank with confidence.", "The ground state's Fermi level lies about 0.3 eV below a gap of about 2.4 eV, with 1 hole between them for every 20 atoms. A functional without exact exchange, or a high symmetry, can spread out a carrier that the real crystal traps.", "The crystal comes out as a metal with its U, which suits insulators: a U favours moments, and an order of charges or orbitals that would open a gap can be missed."]}, "run_times": {"this_property": ["Our DFT code, r²SCAN+U single point with Bader charges (20 atoms, 392 k-points, spin-polarised): 52 s on 16 vCPUs (Intel Xeon)."]}}